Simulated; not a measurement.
{"formula": "Cu2VSe4", "space_group": "P-42m", "property": "one free layer's structure and bands, and the energy to peel it off the crystal", "method": {"name": "r²SCAN+rVV10", "program": "dft", "known_error": "Layers with moments or a Hubbard U are all but untested against measurement, and in our tests of r²SCAN+rVV10 on others its exfoliation energies lay within the wide scatter of measurements for three crystals and 35% under the one measurement for a fourth, and of gapless layers only graphene has been compared, whose work function it put 0.3 eV too low."}, "notes": ["The layer's values leave out spin–orbit coupling.", "r²SCAN can give a metal moments that the real one lacks, so the layer's may be false, and so may the bands that it has with them.", "The shortest contact between the crystal's layers is Se–Se.", "The layer was relaxed with about 14 Å of vacuum between its images, keeping its symmetry, and wasn't tested for distortions or unstable vibrations. Its cell is converged to about 0.3% by its stress, with any steps made between relaxations in fixed cells.", "The space group and the ground state are the bulk crystal's, as are the sizes of the errors in the later notes, though their warnings about the method hold for the layer too."], "caution": "Some of these results are doubtful; see the notes after them.", "values": {"exfoliation_energy_meV_per_Å2": 20.2, "exfoliation_energy_meV_per_atom": 88, "exfoliation_energy_from_a_better_stacking_meV_per_Å2": 21.4, "layer_band_gap_eV": 0.0, "layer_states_at_fermi_level_per_eV_per_atom": 0.57, "layer_work_function_eV": 5.73, "layer_magnetic_order": "ferromagnetic", "layer_net_moment_μB_per_formula_unit": 0.82, "layer_thickness_between_outermost_nuclei_Å": 2.73, "layer_strain_when_freed_percent": 0.0, "layer_spacing_in_the_crystal_Å": 5.31, "shortest_contact_between_layers_Å": 3.68}, "structure": {"free_layer": {"layer_group_in_its_standard_setting": "p-42m", "cell": {"a": 5.505, "b": 5.505, "gamma": 90.0}, "columns": ["element", "x", "y", "height_Å", "moment_within_its_sphere_μB"], "atoms": [["Cu", 0.0, 0.5, 0.0, 0.13], ["Cu", 0.5, 0.0, 0.0, 0.13], ["V", 0.0, 0.0, 0.0, -0.12], ["Se", 0.2374, 0.7626, -1.365, 0.09], ["Se", 0.7626, 0.2374, -1.365, 0.09], ["Se", 0.2374, 0.2374, 1.365, 0.09], ["Se", 0.7626, 0.7626, 1.365, 0.09]], "relaxed_in": "r²SCAN+rVV10"}, "bulk_crystal": {"cell": {"a": 5.505, "c": 5.314}, "sites": [["Cu", "2e", 0.5, 0, 0], ["V", "1a", 0, 0, 0], ["Se", "4n", 0.2374, 0.2374, 0.2568]], "relaxed_in": "r²SCAN+rVV10", "starting_structure": "a calculated one from the Alexandria database"}}, "ground_state": {"method": "r²SCAN+rVV10", "program": "dft", "energy_above_hull_meV_per_atom": 81, "magnetic_order": "none"}, "notes_on_the_results": {"notes": ["By an estimate from runs of rigid layers, the crystal would gain 1.2 meV/Å² by sliding its layers to another stacking.", "Unlike the crystal, the free layer has moments, from a start with parallel spins, which alone was tried."]}, "run_times": {"this_property": ["r²SCAN+rVV10 single point, 5 runs (7 atoms, 1,300 k-points): 15 to 37 s each on 16 vCPUs, summing to 2.0 min.", "r²SCAN+rVV10 single point, 4 runs (7 atoms, 100 k-points, cell with vacuum): from 21 s to 42 s (spin-polarised) on 4 vCPUs (AMD EPYC), summing to 2.3 min.", "r²SCAN+rVV10 relaxation in a fixed cell, 2 runs (7 atoms, 100 k-points, spin-polarised, cell with vacuum): 14 s (2 steps) and 16 s (3 steps) on 16 vCPUs (AMD EPYC).", "r²SCAN+rVV10 single point with band energies, 2 runs (7 atoms, 100 k-points, spin-polarised, cell with vacuum): 19 s (bands at 14 k-points) and 28 s (bands at 69 k-points) on 16 vCPUs (AMD EPYC).", "Together these used 62 vCPU-minutes."]}}